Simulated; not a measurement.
{"formula": "CrO(SO4)", "space_group": "Pnma", "property": "Bader charges", "method": {"name": "r²SCAN+U (U = 1 eV on Cr), with Bader's analysis of the density", "program": "our DFT code", "known_error": "In our tests on over 100 crystals, our DFT code's and VASP's mean charges of an element differed by 0.01 e in the median, and by about 0.3 e at most, in perchlorates, where our DFT code's match a calculation with all the electrons."}, "notes": ["Sites are numbered by element in the order of the structure's list, and are given only where an element's atoms differ by 0.05 e or more.", "A Bader charge is not an oxidation state: in a salt it's usually smaller, and in an alloy it also counts how the atoms share the space.", "Our own script averages the atoms' charges, and gives any maximum of the density on a bond between two like atoms of a non-metal or metalloid to those atoms.", "Electrons between the atoms, as in an electride, count as an atom's unless the density has a maximum there.", "The remaining notes are on the crystal's structure and ground state.", "r²SCAN+U can choose the wrong magnetic order, or give one to a crystal that really has none."], "caution": "The crystal's structure or ground state is in some doubt; see the notes after the results.", "values": {"mean_charges_e": {"Cr": 2.14, "S": 4.13, "O": -1.25}, "charges_of_unlike_sites_e": {"O1": -1.36, "O2": -1.35, "O3": -0.85, "O4": -1.35}, "mean_basin_volumes_Å3": {"Cr": 6.9, "S": 3.4, "O": 13.6}}, "structure": {"cell": {"a": 6.927, "b": 6.264, "c": 7.217}, "sites": [["Cr", "4c", 0.126, 0.25, 0.2449], ["S", "4c", 0.3725, 0.25, 0.6292], ["O", "4c", 0.0528, 0.25, 0.9828], ["O", "4c", 0.1981, 0.25, 0.5127], ["O", "4c", 0.377, 0.25, 0.1925], ["O", "8d", 0.1267, 0.5647, 0.2542]], "relaxed_in": "r²SCAN+U (U = 1 eV on Cr)", "starting_structure": "a guess, made by putting other elements into another crystal's structure, and relaxing or resizing it with learned potentials"}, "ground_state": {"method": "r²SCAN+U", "program": "our DFT code", "energy_above_hull_meV_per_atom": 63, "magnetic_order": "antiferromagnetic", "kind_of_order_is_decided_in_this_method": false}, "notes_on_the_results": {"notes": ["The remaining notes are on the crystal's structure and ground state.", "The magnetic order is undecided, since the lowest states are too close to rank with confidence.", "The crystal comes out as a metal with its U, which suits insulators: a U favours moments, and an order of charges or orbitals that would open a gap can be missed."]}, "run_times": {"this_property": ["Our DFT code, r²SCAN+U single point with Bader charges (56 atoms, 144 k-points, spin-polarised): 3.5 min on 16 vCPUs (AMD EPYC)."]}}